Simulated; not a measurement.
{"step": "Ru(CH3NC(CH3)NCH2)(Me-amd)(CO)2* → Ru(Me-amd)(CO)2* + CH3NC(CH3)NCH2*", "abbreviations": {"Me-amd": "N,N'-dimethylacetamidinate, C4H9N2"}, "face": "CsCl-type RuSi(110)", "about": "Part of a network of reactions for the thermal atomic layer deposition of RuSi on itself. The slab was cut from the crystal at rev-vdW-DF2's lattice (a = 2.931 Å), and is 6.3 Å thick, with its lowest 50% of atoms held and Ru and Si outermost. In rev-vdW-DF2 it had the lowest surface energy of 8 endings of 5 low-index faces that aren't polar, each in its smallest cell, at chemical potentials midway between those of the film's equilibria with its two neighbouring solids. In rev-vdW-DF2's tests of this slab with Cl, CO and an adatom, a finer k-mesh than the energies' moved an energy of adsorption by up to 0.03 eV (1.5%), a wider cell (where the site was the same) by 0.02 eV (1.1%), and more held layers by 0.04 eV (2.2%), where the percentages are of those energies' mean size. The film is taken to be this form of the crystal, though it may grow in another, or be amorphous.", "method": "Plane-wave PAW DFT in our DFT code. rev-vdW-DF2 made the structures and vibrations, from starts that learned potentials proposed, and r²SCAN+rVV10, optB88-vdW and RPBE are single points on those structures. optB88-vdW is close kin to rev-vdW-DF2, so their agreement shows little, and RPBE has no dispersion, so it binds large fragments too weakly. A star marks what is adsorbed. Each fragment is alone in its cell on a clean face, where a film that grows is crowded and rough. Energies are electronic, with no zero-point energy unless they say so. The slab is Ru56Si56, with its lowest 56 atoms held, in a cell of 1.70 nm² by 25 Å, with a dipole correction. Its k-mesh is 2×2 shifted for structures and 3×3 for energies, which are extrapolated from a Gaussian smearing of 0.2 eV. Each energy had a search for lower electronic states. rev-vdW-DF2's also tested for a magnet, and the other methods have spin only where it found one. Wavenumbers are with the slab held still, so by the reduced mass the stretch of a bond to one of its atoms is too low, by up to about half where that atom is much the lighter. Reactants and products are each at their lowest found, and apart, from runs that aren't among those timed here. Atoms count as bonded within 1.22 times the sum of their covalent radii plus 0.1 Å, and hollows of different stacking aren't told apart.", "search": "The learned potential PET-MAD began 32 scans, and refined the lowest, which it also tried at 24 other places. Another learned potential climbed from 32 copies of the lowest tops. DFT tried 4 of the lowest paths, and a lower one may exist. Moves between sites and conformers are taken to be faster than the step. One calculator jumped between all these structures, which is the likely cause of any warning on its trajectory's energy.", "known_errors": ["Against 15 barriers of small molecules on Ru, Rh, Ir and NiAl, derived from measurements (three are those of functionals that match molecular beams, one of them RPBE), the mean absolute error was 0.41 eV (46% of the mean size) in rev-vdW-DF2, 0.50 (55%) in r²SCAN+rVV10, 0.35 (39%) in optB88-vdW and 0.16 (18%) in RPBE. On average rev-vdW-DF2 put the 7 from the gas 0.56 eV (77%) too low, the 5 splittings on the surface 0.29 eV (31%) too low and the 3 recombinations 0.28 eV (22%) too high. In rev-vdW-DF2, 29 differences between them of over 0.2 eV (0.87 on average) were 58% off, and 86% had the right sign. So rev-vdW-DF2 missed our pass mark (0.2 eV and 25%, with differences under 50% off and 85% right in sign). RPBE met it. Trends between faces are barely tested. No measured case had a halogen, a precursor or a large ligand, or was on Mo or a silicide.", "In all 26 whole reactions that were checked against tabulated enthalpies (of metal halides, carbonyls and RuO₄), all four methods put the way from the gaseous precursor to the film too far uphill, by a mean 1.6 to 1.9 eV a molecule (47% to 57% of the mean size). Their spread doesn't show this error, and how it's shared among the steps is unknown.", "A random 162 steps were searched again on PET-MAD alone, about three times as hard and from another seed. In rev-vdW-DF2 its top was over 0.1 eV lower (about 14% of a typical barrier) in 24, and that much higher in 11. Only 10 of the lower ones were converged saddles that lead to the products, and those were at most 0.5 eV lower.", "As a test of the program alone, VASP made r²SCAN+rVV10 single points on the same structures for 1099 steps of smaller fragments without spin. Its barriers differed from our DFT code's by a mean 0.004 eV (0.6% of their mean size), and by at most 0.03."], "outcome": "The top is a saddle that was converged on DFT's forces, with a negative curvature along its mode. DFT relaxations from its two sides gave the structures before and after it. Those could stop at 0.05 eV/Å, so either may be a shelf and no true minimum.", "top_above_the_reactants_eV": {"rev-vdW-DF2": 0.93, "r²SCAN+rVV10": 1.01, "optB88-vdW": 0.96, "RPBE": 0.91, "range": "0.10 eV, 10% of their mean size (0.08 eV without RPBE)"}, "reaction_energy_eV": {"rev-vdW-DF2": -0.8, "r²SCAN+rVV10": -0.78, "optB88-vdW": -0.76, "RPBE": -1.21, "range": "0.45 eV, 51% of their mean size (0.04 eV without RPBE)", "signs": "agree"}, "rates": {"about": "By transition-state theory, at kT/h over the highest in free energy of the top and the two sides, with no tunnelling, diffusion or count of equivalent paths. Where two fragments meet, a constant is per site, and is to be multiplied by both coverages. The adsorbate's atoms vibrate harmonically on a rigid slab, with imaginary modes and those under 50 cm⁻¹ raised to that, which understates the entropy of what is loosely bound.", "°C": [200, 300, 400], "forward": {"rev-vdW-DF2_zero_point_change_to_the_top_eV": -0.04, "rev-vdW-DF2_prefactor_over_the_top_at_300_°C_per_s": "3.9e+13", "log10_rate_constant_per_s": {"rev-vdW-DF2": [4.0, 5.7, 7.0], "r²SCAN+rVV10": [3.1, 5.0, 6.3], "optB88-vdW": [3.7, 5.5, 6.8], "RPBE": [4.2, 5.9, 7.1], "range": [1.1, 0.9, 0.8], "range_without_RPBE": [0.9, 0.7, 0.7]}}, "backward": {"rev-vdW-DF2_zero_point_change_to_the_top_eV": -0.04, "rev-vdW-DF2_prefactor_over_the_top_at_300_°C_per_s": "4.2e+12", "log10_rate_constant_per_s": {"rev-vdW-DF2": [-5.5, -2.3, 0.0], "r²SCAN+rVV10": [-6.1, -2.8, -0.5], "optB88-vdW": [-5.4, -2.2, 0.0], "RPBE": [-9.6, -5.7, -3.0], "range": [4.2, 3.5, 3.0], "range_without_RPBE": [0.7, 0.6, 0.5]}}}, "in_rev-vdW-DF2": {"apart": {"Ru(CH3NC(CH3)NCH2)(Me-amd)(CO)2*": "Ru to 2 Ru and 1 Si; C to 1 Ru (×3); N to 1 Si; N to 1 Ru (×2)", "Ru(Me-amd)(CO)2*": "Ru to 2 Ru and 2 Si; N to 1 Ru (×2); C to 1 Ru", "CH3NC(CH3)NCH2*": "C to 1 Ru; N to 1 Ru; N to 1 Si"}, "along_the_path": {"before": {"eV_against_the_top_on_the_structures_mesh": -0.51, "parting_Ru1–N5_Å": 2.18, "bonded": "Ru to 2 Ru and 2 Si; C to 1 Ru (×2); N to 1 Si; N to 1 Ru (×2)"}, "top": {"eV_against_the_top_on_the_structures_mesh": 0.0, "parting_Ru1–N5_Å": 2.78, "bonded": "Ru to 2 Ru and 2 Si; C to 1 Ru (×2); N to 1 Si; N to 1 Ru (×2)"}, "after": {"eV_against_the_top_on_the_structures_mesh": -0.7, "parting_Ru1–N5_Å": 3.55, "bonded": "Ru to 2 Ru and 2 Si; C to 1 Ru (×2); N to 2 Si; N to 1 Ru (×2)"}}, "at_the_top": {"bonds_to_the_slab_Å": {"Ru1–Si(s)": [2.58, 2.6], "Ru1–Ru(s)": [2.88, 2.91], "C2–Ru(s)": [2.17], "N5–Si(s)": [1.85], "N11–Ru(s)": [2.16], "N20–Ru(s)": [2.2], "C33–Ru(s)": [2.12]}, "own_bonds_Å": {"C2–N5": 1.47, "N5–C6": 1.36, "C6–C7": 1.5, "C6–N11": 1.32, "N11–C12": 1.46, "Ru1–N20": 2.21, "C16–N20": 1.47, "N20–C21": 1.41, "C21–C22": 1.49, "Ru1–N26": 2.11, "C21–N26": 1.3, "N26–C27": 1.44, "Ru1–C31": 1.88, "C31–O32": 1.16, "Ru1–C33": 2.02, "C33–O34": 1.19}, "bader_charge_e": -1.04, "bader_charges_e": {"Ru1": 0.63, "C2": 0.13, "N5": -1.37, "C6": 0.99, "C7": 0.02, "N11": -1.08, "C12": 0.31, "C16": 0.31, "N20": -1.0, "C21": 0.95, "C22": 0.01, "N26": -1.14, "C27": 0.34, "C31": 0.92, "O32": -1.12, "C33": 0.73, "O34": -1.12}, "work_function_eV": {"clean": 5.13, "with_it": 4.07}, "d_band_centre_of_the_bonded_atoms_when_clean_eV": -1.32, "largest_move_of_a_slab_atom_Å": 0.47, "wavenumbers_cm-1": "128i 53 59 70 74 92 99 107 114 120 127 137 147 161 167 177 179 198 213 219 224 237 246 254 274 309 314 323 337 355 383 391 403 451 458 488 489 504 535 538 545 554 601 628 656 771 825 927 938 990 991 1010 1021 1061 1071 1071 1085 1107 1111 1131 1132 1141 1143 1248 1332 1348 1350 1379 1381 1386 1406 1408 1411 1416 1420 1424 1427 1433 1436 1443 1454 1483 1604 1756 1939 2892 2896 2909 2926 2946 2947 2963 2970 2971 2996 3000 3011 3012 3025 3031 3060 3094", "structure_Å": "Ru1 0.00 0.00 2.05; C2 3.50 0.50 2.03; H3 3.24 -0.45 2.51; H4 4.38 0.94 2.51; N5 2.37 1.44 2.02; C6 2.35 2.61 2.70; C7 3.02 2.70 4.04; H8 3.50 1.75 4.30; H9 3.77 3.51 4.05; H10 2.28 2.93 4.83; N11 1.73 3.64 2.14; C12 1.61 4.87 2.92; H13 2.53 5.48 2.81; H14 1.45 4.66 3.99; H15 0.77 5.46 2.55; C16 -1.33 2.89 3.01; H17 -2.20 3.55 2.85; H18 -1.24 2.66 4.09; H19 -0.43 3.43 2.69; N20 -1.44 1.66 2.21; C21 -2.42 0.78 2.72; C22 -3.72 1.23 3.31; H23 -4.48 0.45 3.20; H24 -4.08 2.14 2.81; H25 -3.59 1.45 4.38; N26 -1.94 -0.42 2.77; C27 -2.60 -1.59 3.30; H28 -2.51 -1.61 4.40; H29 -2.12 -2.49 2.90; H30 -3.67 -1.61 3.03; C31 0.63 0.18 3.81; O32 1.02 0.26 4.90; C33 0.92 -1.79 2.08; O34 1.16 -2.65 2.86; Si(s) 1.58 1.20 0.36; Si(s) -1.16 -0.76 -0.13; Ru(s) 1.30 -1.56 0.01; Ru(s) -1.12 1.79 0.04; Ru(s) 3.80 0.13 -0.09; Ru(s) 1.33 3.65 0.01"}}, "notes": ["Whatever has over nine atoms other than H is in a wider cell than the rest. Each energy is taken against its own cell's clean slab."], "run_times": ["a search for a fragment's poses with the learned potential PET-MAD (146 atoms): 3,168 s on 16 vCPUs (Intel Xeon).", "a search for a step's saddles with the learned potential PET-MAD (146 atoms): 3,715 s on 16 vCPUs (Intel Xeon).", "rev-vdW-DF2 search for a saddle and its ends in our DFT code, with the learned potential PET-MAD choosing the steps, 2 runs (146 atoms): 738 to 2,252 s each on 16 vCPUs (AMD EPYC, Intel Xeon).", "rev-vdW-DF2 relaxation of a slab in our DFT code (112 atoms): 51 s on 16 vCPUs (AMD EPYC).", "rev-vdW-DF2 single point on a slab in our DFT code, with a search for lower electronic states, 3 runs (112 to 146 atoms): 32 to 483 s each on 16 vCPUs (AMD EPYC).", "r²SCAN+rVV10 single point on a slab in our DFT code, with a search for lower electronic states, 2 runs (112 to 146 atoms): 232 to 248 s each on 16 vCPUs (AMD EPYC).", "optB88-vdW single point on a slab in our DFT code, with a search for lower electronic states, 2 runs (112 to 146 atoms): 64 to 126 s each on 16 vCPUs (AMD EPYC).", "RPBE single point on a slab in our DFT code, with a search for lower electronic states, 2 runs (112 to 146 atoms): 51 to 79 s each on 16 vCPUs (AMD EPYC).", "searches for saddles and their ends with a learned potential, and not DFT (146 atoms): 57 s on one shared H100.", "rev-vdW-DF2 force constants of an adsorbate by finite differences in our DFT code, 6 runs (146 atoms): 1,033 to 4,119 s each on 16 vCPUs (AMD EPYC, Intel Xeon)."]}